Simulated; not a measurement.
{"formula": "Mg12PdCu6", "space_group": "Im-3", "property": "Bader charges", "method": {"name": "r²SCAN, with Bader's analysis of the density", "program": "our DFT code", "known_error": "In our tests on over 100 crystals, our DFT code's and VASP's mean charges of an element differed by 0.01 e in the median, and by about 0.3 e at most, in perchlorates, where our DFT code's match a calculation with all the electrons."}, "notes": ["A Bader charge is not an oxidation state: in a salt it's usually smaller, and in an alloy it also counts how the atoms share the space.", "Our own script averages the atoms' charges, and gives any maximum of the density on a bond between two like atoms of a non-metal or metalloid to those atoms.", "Electrons between the atoms, as in an electride, count as an atom's unless the density has a maximum there."], "values": {"mean_charges_e": {"Mg": 1.43, "Pd": -5.24, "Cu": -1.99}, "mean_basin_volumes_Å3": {"Mg": 7.6, "Pd": 59.5, "Cu": 30.5}}, "structure": {"cell": {"a": 8.735}, "sites": [["Mg", "24g", 0, 0.1791, 0.2793], ["Pd", "2a", 0, 0, 0], ["Cu", "12e", 0.1362, 0, 0.5]], "relaxed_in": "r²SCAN", "starting_structure": "a calculated one from the Alexandria database"}, "ground_state": {"method": "r²SCAN", "program": "our DFT code", "energy_above_hull_meV_per_atom": 91, "magnetic_order": "none"}, "run_times": {"this_property": ["Our DFT code, r²SCAN single point with Bader charges (19 atoms, 256 k-points): 56 s on 4 vCPUs (Intel Xeon)."]}}